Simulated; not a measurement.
{"material": "amorphous SiO₂/largely crystalline HfO₂ with an oxide layer of 75% Tb and 25% P", "family": "dipole layers between amorphous silica and largely crystalline hafnia", "design": {"dopant": "Tb", "codopant": "P", "share": 25}, "added_cations_1e14_per_cm2": {"P": 1.81, "Tb": 5.44}, "method": "Learned potentials made this structure. NEP89 quenched the two films, and PET-MAD relaxed them, and then, with every mass set to 25 u, melted the middle of the stack at 5000 K, held it at 3200 K for 4.5 ps, cooled it to 1400 K in 9 ps and then to 100 K, and relaxed it. r²SCAN in our DFT code at 500 eV (PAW, Γ point, dipole correction) then relaxed it for up to 12 steps, towards 0.12 eV/Å. Atoms tagged 0 stayed where the potentials put them, and those tagged 2 moved as one body. The undoped stacks' and crystalline oxides' values were calculated beforehand in our DFT code, with the same PAW files. A threshold shift is the vacuum step of a blank, which is the same stack with a layer of HfO₂, less this stack's. The learned potential is poor for open 4f shells, so it melted Y in place of Tb, and only the DFT relaxation tells the two apart. There Tb is trivalent, with its 4f electrons held in the core, so their levels are left out of the gap. In trials with P alone, no chain of bonds joined the silica to the hafnia in 3 of 16 cells. The shift of such a cell is that of two separate faces with the oxide between them, and not of a bonded gate stack.", "check_against_measurements": "This method missed its check: for six elements, differences between mean shifts were 0.32 V off, where 0.25 was allowed and predicting no change gives 0.44. That supports a large change's direction, and not its size. The other quantities are unchecked. No measured shift was compared for P. No measured shift was compared for Tb.", "limits": "There is no silicon channel, gate metal or fixed charge, and the layer was put at the interface by hand. The potentials have no explicit long-range electrostatics. PET-MAD's energies favour large dipoles more than r²SCAN's do, so it probably exaggerates differences between layers. The slab's free faces can set its gap. The melt's height is fixed by an assumed volume for each oxide, which the added thickness mostly repeats.", "note": "This is one small glass. Its step scatters from glass to glass by 0.6 to 1.2 V, depending on the layer, so only the mean of many is a prediction. A state's shares are as our DFT code divides it among the atoms, and another division would give other shares.", "caution": "Some of these results are doubtful; see the notes after them.", "zero_of_the_shifts": "The blank only adds HfO₂ to HfO₂, which should shift nothing, yet its vacuum step lies 0.26 ± 0.05 V from that of the stack with no layer, for an unknown cause. So the zero of these shifts is unsure by about that much, and those from the blank were mostly more negative than the measured ones.", "threshold_shift_of_all_cells_V": {"mean": -0.314, "standard_error": 0.079, "cells": 126, "mean_from_the_stack_with_no_layer": -0.048}, "r2SCAN": {"vacuum_step_hafnia_less_silica_eV": -1.967, "slab_gap_eV": 3.523, "highest_filled_state_shares": {"O": 0.94, "Si": 0.03, "Hf": 0.0, "Tb": 0.03, "P": 0.0}, "lowest_empty_state_shares": {"O": 0.39, "Si": 0.0, "Hf": 0.61, "Tb": 0.0, "P": 0.0}, "threshold_shift_V": 1.193, "largest_force_left_eV_per_angstrom": 0.723, "dopants": {"P": {"effective_coordination_number": 3.96, "oxygen_bond_angstrom": 1.537, "share_of_its_oxygens_on_Si": 0.12, "share_of_its_oxygens_on_Hf": 0.25}, "Tb": {"effective_coordination_number": 5.41, "oxygen_bond_angstrom": 2.282, "share_of_its_oxygens_on_Si": 0.34, "share_of_its_oxygens_on_Hf": 0.52}}, "Si_O_Si_bridges": 43, "oxygens_on_one_Si": 10, "O_O_bonds": 0}, "structure_from_the_learned_potentials": {"cell_angstrom": [10.5, 10.5, 30.0], "elements": "O O O O O O Si O O O O Si O Si O O O O O O Si Si O O O Si O O Si Si O O Si O O O Si Si O O O Si O Si O Si O O O O O Si Si Si O O Si Si O Si O Si O Si O O O Si O O O Si O O O Hf O O O Hf Hf Hf O O O Hf Hf O O O O O O O O O O O Hf O O Hf O Hf O Hf O O Hf Hf O O Hf O O Hf Hf Hf O O O O O Hf Hf Hf O O O O O O Hf O O O Hf Hf O O Hf Hf O O O O O Tb O Tb Tb O O O O O O Tb O O Tb Tb O P P O", "tags": "1000110101101101010001000110101111010011010010111001100011011011001000101211222212112122121222211111122121122121211221122221211112122112111222121111111111111111111111", "positions_angstrom": [[0.155, 8.434, 16.337], [0.661, 9.747, 8.43], [6.392, 0.08, 6.166], [7.056, 6.276, 8.055], [9.203, 0.804, 12.253], [6.674, 4.495, 10.099], [3.548, 4.322, 8.677], [0.534, 0.888, 10.341], [1.014, 5.761, 5.808], [1.908, 9.271, 10.91], [5.923, 8.364, 13.026], [2.032, 4.522, 6.106], [2.301, 6.862, 11.733], [7.172, 9.479, 10.1], [0.21, 8.219, 6.312], [8.76, 2.09, 9.752], [8.786, 9.761, 7.155], [3.488, 5.278, 9.962], [6.623, 9.384, 8.58], [3.448, 2.837, 9.325], [7.683, 5.137, 8.986], [5.927, 10.03, 12.767], [4.848, 4.446, 7.708], [6.923, 8.059, 6.23], [3.56, 4.6, 5.455], [10.24, 6.233, 9.805], [6.083, 3.333, 12.435], [0.083, 6.417, 8.219], [1.539, 10.261, 9.709], [8.781, 2.547, 8.18], [7.293, 8.013, 10.771], [4.118, 5.322, 12.692], [1.187, 8.028, 11.667], [7.062, 0.217, 13.655], [0.452, 0.403, 6.052], [9.044, 1.882, 14.629], [10.4, 6.648, 6.609], [6.131, 1.59, 6.733], [0.325, 4.977, 10.663], [6.776, 5.942, 12.427], [1.228, 3.154, 5.658], [10.143, 4.512, 12.121], [7.602, 1.926, 7.292], [0.953, 1.858, 6.618], [0.06, 7.598, 10.578], [5.069, 4.354, 6.101], [8.664, 5.998, 9.912], [6.156, 10.251, 11.168], [8.593, 4.002, 11.873], [2.431, 1.623, 7.228], [10.278, 2.245, 7.673], [8.642, 0.619, 13.779], [9.44, 0.893, 10.65], [3.51, 1.493, 8.42], [5.62, 2.829, 5.781], [5.017, 1.381, 7.886], [6.233, 7.316, 11.729], [7.046, 4.368, 11.716], [8.871, 6.285, 6.122], [3.644, 6.095, 11.354], [0.55, 3.276, 16.867], [7.275, 6.494, 6.464], [4.832, 7.161, 10.983], [9.77, 9.773, 16.258], [2.263, 4.556, 7.718], [8.531, 4.134, 8.048], [8.653, 10.086, 10.081], [10.399, 9.663, 6.985], [6.222, 5.468, 5.709], [3.064, 0.186, 9.229], [0.608, 8.365, 13.101], [7.186, 9.444, 7.045], [2.479, 1.404, 13.967], [4.062, 10.251, 24.533], [8.593, 7.175, 18.542], [8.035, 0.074, 19.291], [9.299, 2.605, 22.532], [7.559, 7.811, 24.488], [7.565, 10.254, 24.536], [5.81, 3.852, 24.116], [9.259, 7.927, 20.359], [7.561, 1.194, 23.011], [5.043, 7.986, 16.433], [0.928, 3.672, 19.558], [4.06, 2.558, 24.483], [0.623, 1.805, 18.057], [4.065, 6.438, 23.01], [9.312, 0.074, 22.722], [4.104, 1.33, 20.87], [4.059, 5.002, 24.541], [0.521, 1.652, 20.912], [2.305, 2.598, 22.53], [0.565, 4.998, 24.545], [9.307, 7.852, 22.53], [5.814, 0.075, 22.718], [3.972, 9.124, 20.332], [9.237, 4.604, 19.034], [3.181, 6.527, 15.296], [2.565, 7.631, 20.307], [7.572, 9.146, 20.7], [6.061, 6.99, 18.75], [5.814, 9.104, 24.108], [5.808, 2.602, 22.528], [5.748, 2.922, 20.317], [7.56, 5.003, 24.545], [9.324, 2.965, 20.408], [5.498, 1.761, 18.622], [0.555, 2.556, 24.486], [9.309, 3.853, 24.12], [5.82, 8.11, 20.403], [5.813, 5.323, 22.726], [2.609, 1.698, 18.691], [7.562, 6.442, 23.016], [4.0, 3.875, 20.318], [7.6, 1.438, 20.764], [2.316, 9.1, 24.108], [0.566, 6.436, 23.013], [7.447, 5.438, 19.27], [4.397, 1.497, 15.476], [2.321, 7.847, 22.524], [7.554, 2.56, 24.488], [4.069, 7.809, 24.481], [9.313, 5.326, 22.733], [4.24, 0.252, 19.079], [4.061, 1.189, 23.008], [6.983, 8.09, 17.273], [0.596, 6.93, 20.691], [7.473, 3.971, 20.727], [9.218, 1.77, 18.786], [0.57, 7.806, 24.48], [2.832, 4.767, 17.092], [2.313, 5.32, 22.723], [9.313, 9.105, 24.113], [0.221, 0.556, 16.58], [6.098, 9.645, 18.768], [0.563, 10.247, 24.539], [3.06, 8.286, 16.666], [2.428, 2.707, 20.486], [6.053, 4.213, 18.555], [2.31, 0.072, 22.719], [0.561, 1.188, 23.013], [2.311, 3.852, 24.116], [2.304, 7.216, 18.358], [5.814, 7.851, 22.524], [7.521, 6.652, 20.918], [0.512, 3.308, 12.702], [8.355, 9.747, 17.194], [0.587, 2.556, 14.641], [3.117, 9.803, 17.816], [5.502, 6.437, 14.708], [4.659, 3.349, 17.126], [9.231, 9.799, 14.666], [3.134, 9.71, 15.118], [0.892, 5.828, 15.911], [2.392, 4.143, 14.711], [4.521, 0.213, 13.282], [9.997, 5.706, 13.193], [4.287, 3.355, 13.548], [4.125, 6.641, 20.879], [5.222, 4.383, 15.301], [0.638, 5.307, 18.132], [9.923, 7.321, 14.498], [9.78, 9.643, 19.589], [2.332, 5.289, 15.707], [3.595, 0.541, 14.558], [7.488, 7.096, 15.656]]}, "structure_after_r2SCAN": {"cell_angstrom": [10.5, 10.5, 30.0], "elements": "O O O O O O Si O O O O Si O Si O O O O O O Si Si O O O Si O O Si Si O O Si O O O Si Si O O O Si O Si O Si O O O O O Si Si Si O O Si Si O Si O Si O Si O O O Si O O O Si O O O Hf O O O Hf Hf Hf O O O Hf Hf O O O O O O O O O O O Hf O O Hf O Hf O Hf O O Hf Hf O O Hf O O Hf Hf Hf O O O O O Hf Hf Hf O O O O O O Hf O O O Hf Hf O O Hf Hf O O O O O Tb O Tb Tb O O O O O O Tb O O Tb Tb O P P O", "tags": "1000110101101101010001000110101111010011010010111001100011011011001000101211222212112122121222211111122121122121211221122221211112122112111222121111111111111111111111", "positions_angstrom": [[0.732, 8.551, 16.022], [0.661, 9.747, 8.43], [6.392, 0.08, 6.166], [7.056, 6.276, 8.055], [9.213, 0.817, 12.106], [6.684, 4.48, 10.076], [3.548, 4.322, 8.677], [0.568, 1.091, 10.176], [1.014, 5.761, 5.808], [1.703, 9.488, 11.006], [5.988, 8.369, 12.808], [2.032, 4.522, 6.106], [2.596, 7.138, 11.434], [7.331, 9.547, 10.024], [0.21, 8.219, 6.312], [8.714, 2.167, 9.75], [8.786, 9.761, 7.155], [3.554, 5.283, 9.932], [6.623, 9.384, 8.58], [3.448, 2.837, 9.325], [7.683, 5.137, 8.986], [6.092, 10.038, 12.669], [4.848, 4.446, 7.708], [6.923, 8.059, 6.23], [3.56, 4.6, 5.455], [10.278, 6.19, 9.8], [6.197, 3.346, 12.393], [0.083, 6.417, 8.219], [1.512, 10.356, 9.679], [8.781, 2.547, 8.18], [7.583, 8.116, 10.745], [4.308, 5.583, 12.574], [1.273, 8.047, 11.61], [7.233, 0.067, 13.662], [0.452, 0.403, 6.052], [9.173, 1.819, 14.549], [10.4, 6.648, 6.609], [6.131, 1.59, 6.733], [0.41, 4.936, 10.632], [6.961, 5.972, 12.3], [1.228, 3.154, 5.658], [10.268, 4.322, 12.046], [7.602, 1.926, 7.292], [0.953, 1.858, 6.618], [0.128, 7.538, 10.586], [5.069, 4.354, 6.101], [8.697, 5.959, 9.92], [6.36, 10.344, 11.101], [8.69, 3.952, 11.783], [2.431, 1.623, 7.228], [10.278, 2.245, 7.673], [8.8, 0.586, 13.645], [9.497, 0.984, 10.54], [3.51, 1.493, 8.42], [5.62, 2.829, 5.781], [5.017, 1.381, 7.886], [6.463, 7.334, 11.549], [7.158, 4.36, 11.659], [8.871, 6.285, 6.122], [3.871, 6.255, 11.166], [1.091, 3.029, 16.928], [7.275, 6.494, 6.464], [5.153, 7.144, 10.65], [10.202, 9.808, 15.81], [2.263, 4.556, 7.718], [8.531, 4.134, 8.048], [8.795, 10.165, 9.89], [10.399, 9.663, 6.985], [6.222, 5.468, 5.709], [3.064, 0.186, 9.229], [0.809, 8.051, 13.123], [7.186, 9.444, 7.045], [2.757, 1.658, 13.751], [4.627, 10.545, 23.851], [9.393, 7.251, 18.003], [8.416, 0.367, 18.596], [9.864, 2.898, 21.849], [8.123, 8.105, 23.805], [8.129, 10.548, 23.853], [6.374, 4.146, 23.433], [9.82, 8.268, 19.653], [8.126, 1.487, 22.328], [5.144, 8.295, 15.959], [1.341, 4.322, 19.797], [4.625, 2.852, 23.8], [1.133, 1.365, 17.851], [4.63, 6.732, 22.327], [9.876, 0.368, 22.039], [4.646, 1.672, 20.257], [4.624, 5.295, 23.859], [1.159, 1.772, 20.029], [2.87, 2.892, 21.848], [1.13, 5.292, 23.863], [9.871, 8.146, 21.848], [6.378, 0.369, 22.036], [4.672, 9.522, 19.978], [9.72, 4.637, 18.289], [3.184, 6.717, 15.084], [3.107, 8.164, 19.649], [8.119, 9.44, 19.983], [6.668, 7.202, 18.087], [6.379, 9.397, 23.425], [6.372, 2.895, 21.845], [6.403, 3.144, 19.679], [8.124, 5.297, 23.863], [9.899, 3.259, 19.742], [6.104, 1.873, 18.089], [1.12, 2.85, 23.804], [9.873, 4.147, 23.438], [6.372, 8.342, 19.766], [6.378, 5.616, 22.043], [3.21, 1.938, 18.126], [8.126, 6.735, 22.333], [4.576, 4.097, 19.331], [8.019, 1.682, 20.16], [2.88, 9.394, 23.426], [1.13, 6.729, 22.33], [8.06, 5.666, 18.602], [4.67, 1.664, 15.282], [2.886, 8.141, 21.841], [8.119, 2.854, 23.806], [4.633, 8.103, 23.799], [9.878, 5.62, 22.051], [4.676, 0.489, 18.599], [4.626, 1.483, 22.326], [7.041, 8.418, 16.579], [1.146, 7.325, 20.054], [8.078, 4.269, 20.134], [9.665, 1.936, 18.244], [1.135, 8.1, 23.797], [3.021, 4.892, 16.8], [2.878, 5.614, 22.04], [9.877, 9.398, 23.431], [0.644, 0.592, 16.054], [6.459, 9.838, 18.128], [1.128, 10.541, 23.856], [2.95, 8.478, 16.328], [2.95, 3.107, 19.816], [6.716, 4.37, 17.922], [2.874, 0.366, 22.037], [1.125, 1.482, 22.33], [2.876, 4.146, 23.433], [2.749, 7.257, 17.91], [6.379, 8.145, 21.841], [8.079, 6.946, 20.247], [0.591, 3.055, 12.526], [8.747, 9.822, 16.661], [0.72, 2.612, 14.63], [3.076, 9.722, 17.984], [5.516, 6.553, 14.387], [4.9, 3.54, 16.915], [9.602, 9.75, 14.28], [3.205, 10.063, 15.069], [0.967, 5.823, 15.784], [2.435, 4.336, 14.415], [4.694, 0.225, 13.17], [10.178, 5.38, 13.257], [4.321, 3.505, 13.339], [4.631, 7.029, 20.166], [5.258, 4.539, 15.031], [1.116, 5.647, 18.066], [10.003, 7.056, 14.439], [10.308, 10.006, 18.794], [2.425, 5.408, 15.473], [3.817, 0.765, 14.382], [7.657, 7.202, 15.173]]}, "notes_on_the_results": {"known_limit": "Where our DFT code holds a lanthanide's 4f shell in the core, it uses pslibrary's PAW files with an added f projector. That projector was set by agreement with VASP, so a repeat in VASP isn't wholly independent. "}, "run_times": ["melt and quench of 2 cells with the learned potential PET-MAD, 64 runs (166 atoms): 2,420 to 5,360 s each on 4 vCPUs (AMD EPYC, Intel Xeon).", "r²SCAN relaxation in our DFT code, 128 runs (166 atoms): 146 to 1,028 s each on 16 vCPUs (AMD EPYC, Intel Xeon).", "HSE06 single point in our DFT code, 4 runs (166 atoms): 544 to 955 s each on 16 vCPUs (AMD EPYC, Intel Xeon)."]}